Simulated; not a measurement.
{"formula": "Lu5Si3", "space_group": "P6_3/mcm", "property": "formation and cohesive energy", "units": {"formation energy": "eV per atom", "cohesive energy": "eV per atom"}, "notes": ["The measured volume is a single paper's, mostly at room temperature, and other papers' can differ from it by 1 or 2%.", "These energies are for 0 K, without zero-point motion, and without spin–orbit coupling unless their method names it.", "The starting structure is a measured one from the Crystallography Open Database, with 16 atoms in the primitive cell.", "A method without structure_from relaxed the crystal itself. Its time sums all of its runs on this crystal, with any search of magnetic orders. A method with structure_from starts from that ground state, whose runs its time leaves out, and so does one with relaxed_again_from, which then relaxes the crystal by its own method. Runs on elements and free atoms, which many crystals share, are mostly left out too. Machines differ, so like runs' times can differ severalfold. K-points are counted before symmetry."], "calculated": {"learned potentials": [{"method": "MACE-MPA-0 (a learned potential that was trained on PBE), at its own relaxed structure and not DFT's", "program": "UPET 0.3.1; MACE 0.3.16; ASE 3.30", "values": {"formation energy": -0.709}, "vCPU_hours": 0.43, "longest_run": "The learned potentials MACE-MPA-0, PET-MAD, PET-OMat and PET-OMATPES, relaxation in each (36 atoms): 69 s on 4 vCPUs (AMD EPYC)", "time_is_shared_with": ["PET-MAD", "PET-OMATPES", "PET-OMat"]}, {"method": "PET-MAD (a learned potential that was trained on r²SCAN), at its own relaxed structure and not DFT's", "program": "UPET 0.3.1; MACE 0.3.16; ASE 3.30", "values": {"formation energy": -0.751}, "vCPU_hours": 0.43, "longest_run": "The learned potentials MACE-MPA-0, PET-MAD, PET-OMat and PET-OMATPES, relaxation in each (36 atoms): 69 s on 4 vCPUs (AMD EPYC)", "time_is_shared_with": ["PET-OMATPES", "PET-OMat", "MACE-MPA-0"]}, {"method": "PET-OMat (a learned potential that was trained on PBE), at its own relaxed structure and not DFT's", "program": "UPET 0.3.1; MACE 0.3.16; ASE 3.30", "values": {"formation energy": -0.699}, "vCPU_hours": 0.43, "longest_run": "The learned potentials MACE-MPA-0, PET-MAD, PET-OMat and PET-OMATPES, relaxation in each (36 atoms): 69 s on 4 vCPUs (AMD EPYC)", "time_is_shared_with": ["PET-MAD", "PET-OMATPES", "MACE-MPA-0"]}, {"method": "PET-OMATPES (a learned potential that was trained on r²SCAN), at its own relaxed structure and not DFT's", "program": "UPET 0.3.1; MACE 0.3.16; ASE 3.30", "values": {"formation energy": -0.769}, "vCPU_hours": 0.43, "longest_run": "The learned potentials MACE-MPA-0, PET-MAD, PET-OMat and PET-OMATPES, relaxation in each (36 atoms): 69 s on 4 vCPUs (AMD EPYC)", "time_is_shared_with": ["PET-MAD", "PET-OMat", "MACE-MPA-0"]}], "the local density approximation": [{"method": "LDA", "program": "our DFT code", "notes": ["Its PAW files were made for PBE, and in tests two programs' LDA formation energies typically differed by 0.01 eV per atom, and by 0.02 in oxides."], "values": {"formation energy": -0.737}, "volume_above_measured_percent": -6.5, "vCPU_hours": 0.26, "longest_run": "Our DFT code, LDA single point (16 atoms, 150 k-points, spin-polarised, light settings): 37 s on 4 vCPUs (Intel Xeon)"}], "GGAs": [{"method": "AM05", "program": "VASP 6.6.1", "values": {"formation energy": -0.739}, "volume_above_measured_percent": -2.9}, {"method": "BLYP", "program": "our DFT code", "values": {"formation energy": -0.592}, "volume_above_measured_percent": 4.4, "vCPU_hours": 0.3, "longest_run": "Our DFT code, BLYP single point (16 atoms, 150 k-points, spin-polarised, light settings): 38 s on 4 vCPUs (Intel Xeon)"}, {"method": "PBE", "program": "VASP 6.6.1", "values": {"formation energy": -0.691}, "volume_above_measured_percent": 0.9}, {"method": "PBE", "program": "our DFT code", "values": {"formation energy": -0.693}, "volume_above_measured_percent": 0.4, "vCPU_hours": 0.26, "longest_run": "Our DFT code, PBE single point (16 atoms, 150 k-points, spin-polarised, light settings): 36 s on 4 vCPUs (Intel Xeon)"}, {"method": "PBEsol", "program": "our DFT code", "values": {"formation energy": -0.74}, "volume_above_measured_percent": -3.4, "vCPU_hours": 0.24, "longest_run": "Our DFT code, PBEsol single point (16 atoms, 150 k-points, spin-polarised, light settings): 35 s on 4 vCPUs (Intel Xeon)"}, {"method": "PBEsol", "program": "VASP 6.6.1", "values": {"formation energy": -0.739}, "volume_above_measured_percent": -3.0}, {"method": "revPBE", "program": "our DFT code", "values": {"formation energy": -0.679}, "volume_above_measured_percent": 2.6, "vCPU_hours": 0.28, "longest_run": "Our DFT code, revPBE single point (16 atoms, 150 k-points, spin-polarised, light settings): 39 s on 4 vCPUs (Intel Xeon)"}, {"method": "RPBE", "program": "our DFT code", "values": {"formation energy": -0.673}, "volume_above_measured_percent": 3.3, "vCPU_hours": 0.31, "longest_run": "Our DFT code, RPBE single point (16 atoms, 150 k-points, spin-polarised, light settings): 41 s on 4 vCPUs (Intel Xeon)"}], "GGAs with dispersion forces": [{"method": "BEEF-vdW", "program": "VASP 6.6.1", "values": {"formation energy": -0.666}, "volume_above_measured_percent": 0.6}, {"method": "optB86b-vdW", "program": "VASP 6.6.1", "values": {"formation energy": -0.719}, "volume_above_measured_percent": -1.4}, {"method": "optB88-vdW", "program": "VASP 6.6.1", "values": {"formation energy": -0.686}, "volume_above_measured_percent": 0.0}, {"method": "PBE+D3", "program": "our DFT code", "values": {"formation energy": -0.745}, "volume_above_measured_percent": -3.1, "vCPU_hours": 0.25, "longest_run": "Our DFT code, PBE+D3 single point (16 atoms, 150 k-points, spin-polarised, light settings): 32 s on 4 vCPUs (Intel Xeon)"}, {"method": "rev-vdW-DF2", "program": "VASP 6.6.1", "values": {"formation energy": -0.704}, "volume_above_measured_percent": -1.3}, {"method": "revPBE+D3", "program": "our DFT code", "values": {"formation energy": -0.773}, "volume_above_measured_percent": -4.1, "vCPU_hours": 0.26, "longest_run": "Our DFT code, revPBE+D3 single point (16 atoms, 150 k-points, spin-polarised, light settings): 36 s on 4 vCPUs (Intel Xeon)"}, {"method": "rVV10", "program": "VASP 6.6.1", "values": {"formation energy": -0.621}, "volume_above_measured_percent": 0.9}, {"method": "vdW-DF-cx", "program": "VASP 6.6.1", "values": {"formation energy": -0.741}, "volume_above_measured_percent": -2.5}, {"method": "vdW-DF2", "program": "VASP 6.6.1", "values": {"formation energy": -0.525}, "volume_above_measured_percent": 5.6}, {"method": "vdW-DF3-opt2", "program": "VASP 6.6.1", "values": {"formation energy": -0.706}, "volume_above_measured_percent": -1.8}, {"method": "BEEF-vdW, with its ensemble's spread", "program": "VASP 6.6.1", "relaxed_again_from": "r²SCAN", "uncertainty_of_the_calculation": {"formation energy": 0.11}, "values": {"formation energy": -0.666}}], "meta-GGAs": [{"method": "LAK", "program": "VASP 6.6.1", "notes": ["Its formation energy is from hcp Lu (space group P6_3/mmc, ferromagnetic in LAK, unlike the real metal) and Si (space group Fd-3m)."], "values": {"formation energy": -0.687}, "volume_above_measured_percent": 1.3}, {"method": "MS2", "program": "VASP 6.6.1", "values": {"formation energy": -0.679}, "volume_above_measured_percent": -2.2}, {"method": "OFR2", "program": "VASP 6.6.1", "notes": ["In our tests this functional took one or more elements, which it isn't run on, to energies that seem too low by over 0.1 eV per atom. A compound could do the same."], "values": {"formation energy": -0.735}, "volume_above_measured_percent": -2.1}, {"method": "r²SCAN", "program": "our DFT code", "notes": ["Its formation energy is from hcp Lu (space group P6_3/mmc, ferromagnetic in r²SCAN, unlike the real metal; the moments lower it by about 25 meV per atom) and Si (space group Fd-3m)."], "values": {"formation energy": -0.762, "cohesive energy": 5.22}, "volume_above_measured_percent": -0.5, "vCPU_hours": 1.1, "longest_run": "Our DFT code, r²SCAN single point (32 atoms, 108 k-points, spin-polarised, light settings): 65 s on 16 vCPUs (AMD EPYC)"}, {"method": "r²SCAN", "program": "VASP 6.6.1", "notes": ["Its formation energy is from hcp Lu (space group P6_3/mmc, ferromagnetic in r²SCAN, unlike the real metal; the moments lower it by about 25 meV per atom) and Si (space group Fd-3m)."], "values": {"formation energy": -0.754, "cohesive energy": 5.2}, "volume_above_measured_percent": 0.1}, {"method": "r²SCAN", "program": "ABINIT 10.8.3", "values": {"formation energy": -0.764}, "volume_above_measured_percent": -0.7}, {"method": "r²SCAN+D3", "program": "our DFT code", "notes": ["Its formation energy is from hcp Lu (space group P6_3/mmc, ferromagnetic in r²SCAN+D3, unlike the real metal; the moments lower it by about 25 meV per atom) and Si (space group Fd-3m)."], "values": {"formation energy": -0.789}, "volume_above_measured_percent": -2.1, "vCPU_hours": 1.6, "longest_run": "Our DFT code, r²SCAN+D3 single point (32 atoms, 75 k-points, spin-polarised, light settings): 83 s on 16 vCPUs (AMD EPYC)"}, {"method": "r²SCAN+D4", "program": "our DFT code", "notes": ["Its formation energy is from hcp Lu (space group P6_3/mmc, ferromagnetic in r²SCAN+D4, unlike the real metal; the moments lower it by about 25 meV per atom) and Si (space group Fd-3m)."], "values": {"formation energy": -0.774}, "volume_above_measured_percent": -1.3, "vCPU_hours": 1.3, "longest_run": "Our DFT code, r²SCAN+D4 single point (32 atoms, 108 k-points, spin-polarised, light settings): 1.7 min on 16 vCPUs (Intel Xeon)"}, {"method": "r²SCAN+rVV10", "program": "our DFT code", "values": {"formation energy": -0.783, "cohesive energy": 5.46}, "volume_above_measured_percent": -1.6, "vCPU_hours": 1.3, "longest_run": "Our DFT code, r²SCAN+rVV10 single point (32 atoms, 75 k-points, spin-polarised, light settings): 71 s on 16 vCPUs (AMD EPYC)", "notes_on_the_results": {"notes": ["Its formation energy is from hcp Lu (space group P6_3/mmc, ferromagnetic in r²SCAN+rVV10, unlike the real metal; the moments lower it by about 25 meV per atom) and Si (space group Fd-3m)."]}}, {"method": "SCAN", "program": "VASP 6.6.1", "notes": ["Its formation energy is from hcp Lu (space group P6_3/mmc, ferromagnetic in SCAN, unlike the real metal) and Si (space group Fd-3m)."], "values": {"formation energy": -0.73}, "volume_above_measured_percent": -2.1}], "hybrid functionals": [{"method": "B3LYP", "program": "our DFT code", "values": {"formation energy": -0.681}, "volume_above_measured_percent": 3.7, "vCPU_hours": 5.2, "longest_run": "Our DFT code, B3LYP relaxation (16 atoms, 36 k-points, 5 steps): 15 min on 16 vCPUs (Intel Xeon)", "notes_on_the_results": {"notes": ["Its formation energy is from hcp Lu (space group P6_3/mmc, ferromagnetic in the lowest state that our search found in B3LYP, unlike the real metal) and Si (space group Fd-3m)."]}}, {"method": "HSE06", "program": "our DFT code", "notes": ["Its formation energy is from hcp Lu (space group P6_3/mmc, ferromagnetic in the lowest state that our search found in HSE06, unlike the real metal; the moments lower it by about 45 meV per atom) and Si (space group Fd-3m)."], "values": {"formation energy": -0.756}, "volume_above_measured_percent": 1.3, "vCPU_hours": 2.5, "longest_run": "Our DFT code, HSE06 relaxation (16 atoms, 36 k-points, 5 steps): 5.2 min on 16 vCPUs (AMD EPYC)"}, {"method": "HSE06", "program": "VASP 6.6.1", "notes": ["Its formation energy is from hcp Lu (space group P6_3/mmc, ferromagnetic in the lowest state that our search found in HSE06, unlike the real metal; the moments lower it by about 45 meV per atom) and Si (space group Fd-3m)."], "values": {"formation energy": -0.747}, "volume_above_measured_percent": 1.3}, {"method": "HSE06+D3", "program": "our DFT code", "values": {"formation energy": -0.843}, "volume_above_measured_percent": -3.6, "vCPU_hours": 3.6, "longest_run": "Our DFT code, HSE06+D3 relaxation (16 atoms, 36 k-points, 5 steps): 9.1 min on 16 vCPUs (Intel Xeon)", "notes_on_the_results": {"notes": ["Its formation energy is from hcp Lu (space group P6_3/mmc, ferromagnetic in the lowest state that our search found in HSE06+D3, unlike the real metal; the moments lower it by about 45 meV per atom) and Si (space group Fd-3m)."]}}, {"method": "HSEsol", "program": "our DFT code", "values": {"formation energy": -0.794}, "volume_above_measured_percent": -1.4, "vCPU_hours": 2.6, "longest_run": "Our DFT code, HSEsol relaxation (16 atoms, 36 k-points, 4 steps): 5.5 min on 16 vCPUs (AMD EPYC)", "notes_on_the_results": {"notes": ["Its formation energy is from hcp Lu (space group P6_3/mmc, ferromagnetic in the lowest state that our search found in HSEsol, unlike the real metal) and Si (space group Fd-3m)."]}}, {"method": "PBE0", "program": "our DFT code", "values": {"formation energy": -0.76}, "volume_above_measured_percent": 1.1, "vCPU_hours": 2.8, "longest_run": "Our DFT code, PBE0 relaxation (16 atoms, 36 k-points, 5 steps): 6.5 min on 16 vCPUs (AMD EPYC)", "notes_on_the_results": {"notes": ["Its formation energy is from hcp Lu (space group P6_3/mmc, ferromagnetic in the lowest state that our search found in PBE0, unlike the real metal) and Si (space group Fd-3m)."]}}, {"method": "r²SCAN0", "program": "our DFT code", "values": {"formation energy": -0.782}, "volume_above_measured_percent": 0.7, "vCPU_hours": 3.1, "longest_run": "Our DFT code, r²SCAN0 relaxation (16 atoms, 36 k-points, 4 steps): 7.5 min on 16 vCPUs (Intel Xeon)", "notes_on_the_results": {"notes": ["Its formation energy is from hcp Lu (space group P6_3/mmc, ferromagnetic in the lowest state that our search found in r²SCAN0, unlike the real metal) and Si (space group Fd-3m)."]}}, {"method": "r²SCANh", "program": "our DFT code", "values": {"formation energy": -0.772}, "volume_above_measured_percent": 0.0, "vCPU_hours": 2.2, "longest_run": "Our DFT code, r²SCANh relaxation (16 atoms, 36 k-points, 4 steps): 4.3 min on 16 vCPUs (AMD EPYC)", "notes_on_the_results": {"notes": ["Its formation energy is from hcp Lu (space group P6_3/mmc, ferromagnetic in the lowest state that our search found in r²SCANh, unlike the real metal) and Si (space group Fd-3m)."]}}]}, "without_a_value": [{"methods": ["revTPSS in VASP"], "why": "Our set-up doesn't run it."}, {"methods": ["r²SCAN-L in VASP"], "why": "Our set-up doesn't run it."}, {"methods": ["AFQMC on cohesion, on r²SCAN in our DFT code"], "why": "Our set-up doesn't run it: This set-up of AFQMC has no energy for a free atom of Lu."}, {"methods": ["diffusion Monte Carlo on cohesion, on r²SCAN in our DFT code"], "why": "Our set-up doesn't run it: This tool has no energy for a free atom of Lu."}, {"methods": ["the RPA on formation and cohesion, on r²SCAN in our DFT code"], "why": "Our set-up doesn't run it: For the cell of this crystal, with 16 atoms in 356 Å³, one of the RPA's runs could outlast the 20 hours on 32 vCPUs that a run is given here. The time also goes by a cell's electrons and its symmetry, and is longer for a metal, a magnet or a narrow gap, which take a finer k-mesh here. That goes by its ground state in r²SCAN, and not by the real crystal."}]}